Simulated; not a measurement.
{"fragment": "cyclo[C(CH2CH3)CH2CH2CH2CH]", "formula": "C7H12", "face": "NiSi₂(111)", "about": "Part of a network of reactions for the thermal atomic layer deposition of NiSi2 on itself. The slab was cut from the crystal at rev-vdW-DF2's lattice (a = 5.437 Å), and is 10.9 Å thick, with its lowest 50% of atoms held and Si outermost. In rev-vdW-DF2 it had the lowest surface energy of 18 endings of 9 low-index faces that aren't polar, each in its smallest cell, at chemical potentials midway between those of the film's equilibria with its two neighbouring solids. In rev-vdW-DF2's tests of this slab with Cl, CO and an adatom, a finer k-mesh than the energies' moved an energy of adsorption by up to 0.02 eV (2.5%), a wider cell (where the site was the same) by 0.009 eV (1.1%), and more held layers by 0.01 eV (1.2%), where the percentages are of those energies' mean size.", "method": "Plane-wave PAW DFT. rev-vdW-DF2 made the structures and vibrations, from starts that learned potentials proposed, and r²SCAN+rVV10, optB88-vdW and RPBE are single points on those structures. optB88-vdW is close kin to rev-vdW-DF2, so their agreement shows little, and RPBE has no dispersion, so it binds large fragments too weakly. A star marks what is adsorbed. Each fragment is alone in its cell on a clean face, where a film that grows is crowded and rough. Energies are electronic, with no zero-point energy unless they say so. The slab is Ni36Si72, with its lowest 54 atoms held, in a cell of 1.15 nm² by 30 Å, with a dipole correction. Its k-mesh is 2×2 shifted for structures and 3×3 shifted for energies, which are extrapolated from a Gaussian smearing of 0.2 eV. Each energy had a search for lower electronic states. rev-vdW-DF2's also tested for a magnet, and the other methods have spin only where it found one. Free molecules and solids were relaxed in rev-vdW-DF2 too, in cells and meshes of their own, and each method has one cutoff for them and the slab. Atoms count as bonded within 1.22 times the sum of their covalent radii plus 0.1 Å, and hollows of different stacking aren't told apart. Wavenumbers are with the slab held still, so by the reduced mass the stretch of a bond to one of its atoms is too low, by up to about half where that atom is much the lighter.", "search": "The learned potential PET-MAD relaxed 112 starts, which were made by docking it at random sites. It then tried 96 changes to the lowest. Another learned potential relaxed 144 more starts. DFT relaxed 4 of the proposed structures.", "known_errors": ["Against 9 binding energies of H, O and small molecules on Ru, Rh and Ir, derived from measurements, the mean absolute error was 0.33 eV (29% of the mean size) in rev-vdW-DF2, 0.49 (43%) in r²SCAN+rVV10, 0.33 (29%) in optB88-vdW and 0.29 (25%) in RPBE. In rev-vdW-DF2, all of them were too strong. RPBE's error is mostly that of NH₃ and two alkanes, which it binds too weakly or not at all. In rev-vdW-DF2, 7 differences between them of over 0.2 eV (0.61 on average) were 25% off, and 100% had the right sign. So rev-vdW-DF2 missed our pass mark (0.2 eV and 25%, with differences under 50% off and 85% right in sign). Trends between faces are barely tested. No measured case had a halogen, a precursor or a large ligand, or was on Mo or a compound.", "A random 75 early fragments were searched again, about three times as hard and from another seed. In rev-vdW-DF2 that found a state over 0.1 eV lower (3% of a mean formation energy) in 6 of them, by at most 0.8 eV. The larger ones among them had had about 50 to 65 starts on PET-MAD, where later ones have 112."], "adsorption_energy_eV": {"reaction": "cyclo[C(CH2CH3)CH2CH2CH2CH](g) → cyclo[C(CH2CH3)CH2CH2CH2CH]*", "rev-vdW-DF2": -1.13, "r²SCAN+rVV10": -1.25, "optB88-vdW": -1.2, "RPBE": 0.23, "range": "1.48 eV, 155% of their mean size (0.12 eV without RPBE)", "signs": "differ, but only by RPBE's"}, "formation_energy_eV": {"reaction": "7 CH4(g) → cyclo[C(CH2CH3)CH2CH2CH2CH]* + 8 H2(g)", "rev-vdW-DF2": 4.76, "r²SCAN+rVV10": 5.4, "optB88-vdW": 4.68, "RPBE": 7.03, "range": "2.35 eV, 43% of their mean size (0.72 eV without RPBE)", "signs": "agree"}, "desorption": {"about": "Whole, by detailed balance with an ideal gas, assuming that every collision sticks with no barrier, on 15 sites a nm². It may react sooner. The adsorbate's atoms vibrate harmonically on a rigid slab, with imaginary modes and those under 50 cm⁻¹ raised to that, which understates the entropy of what is loosely bound.", "°C": [200, 300, 400], "rev-vdW-DF2_zero_point_change_on_adsorbing_eV": 0.02, "free_energy_of_adsorption_at_10_Pa_eV": {"rev-vdW-DF2": [0.34, 0.64, 0.93], "r²SCAN+rVV10": [0.22, 0.51, 0.81], "optB88-vdW": [0.26, 0.56, 0.86]}, "log10_rate_constant_per_s": {"rev-vdW-DF2": [7.5, 9.5, 10.8], "r²SCAN+rVV10": [6.2, 8.4, 9.9], "optB88-vdW": [6.7, 8.8, 10.3], "range": [1.3, 1.1, 0.9]}, "unbound_at_this_structure_or_too_weakly_bound_for_a_rate_in": ["RPBE"]}, "in_rev-vdW-DF2": {"bonded": "C to 1 Si (×2)", "bonds_to_the_slab_Å": {"C8–Si(s)": [2.0], "C9–Si(s)": [1.96]}, "own_bonds_Å": {"C1–C5": 1.53, "C5–C8": 1.55, "C8–C9": 1.61, "C9–C11": 1.55, "C11–C14": 1.53, "C8–C17": 1.55, "C14–C17": 1.53}, "bader_charge_e": -1.1, "bader_charges_e": {"C1": 0.02, "C5": 0.05, "C8": -0.54, "C9": -0.6, "C11": 0.03, "C14": 0.04, "C17": 0.02}, "work_function_eV": {"clean": 4.74, "with_it": 4.24}, "largest_move_of_a_slab_atom_Å": 0.25, "wavenumbers_cm-1": "72 83 108 134 165 189 196 242 283 295 358 456 497 573 697 741 776 797 844 887 900 918 965 984 1008 1030 1054 1079 1105 1147 1176 1203 1247 1252 1275 1287 1294 1302 1358 1412 1415 1421 1429 1443 1448 2878 2881 2889 2915 2920 2923 2941 2980 2984 2985 2998 3009", "poses_and_their_eV_above_it_on_the_structures_mesh": [["C to 1 Si (×2)", 0.0], ["C to 1 Si (×2)", 0.11]], "structure_Å": "C1 0.00 0.00 3.01; H2 -0.70 0.69 3.51; H3 0.32 0.48 2.07; H4 0.89 -0.09 3.65; C5 -0.67 -1.35 2.75; H6 -1.63 -1.19 2.24; H7 -0.92 -1.82 3.72; C8 0.16 -2.36 1.92; C9 -0.65 -3.74 1.85; H10 -1.63 -3.57 2.33; C11 0.17 -4.75 2.69; H12 -0.48 -5.44 3.26; H13 0.81 -5.37 2.04; C14 1.08 -3.89 3.58; H15 0.53 -3.52 4.46; H16 1.96 -4.44 3.95; C17 1.47 -2.73 2.66; H18 1.91 -1.87 3.18; H19 2.23 -3.09 1.95; Si(s) 0.61 -1.57 0.14; Si(s) -1.09 -4.53 0.11"}, "run_times": ["a search for a fragment's poses with the learned potential PET-MAD (127 atoms): 1,090 s on 16 vCPUs (AMD EPYC).", "relaxations with a learned potential, and not DFT (127 atoms): 21 s on one shared H100.", "rev-vdW-DF2 relaxation of a slab, 5 runs (108 to 127 atoms): 33 to 370 s each on 16 vCPUs (AMD EPYC, Intel Xeon).", "rev-vdW-DF2 single point on a slab, with a search for lower electronic states, 3 runs (108 to 127 atoms): 26 to 472 s each on 16 vCPUs (AMD EPYC).", "r²SCAN+rVV10 single point on a slab, with a search for lower electronic states, 2 runs (108 to 127 atoms): 154 to 698 s each on 16 vCPUs (AMD EPYC, Intel Xeon).", "optB88-vdW single point on a slab, with a search for lower electronic states, 2 runs (108 to 127 atoms): 47 to 216 s each on 16 vCPUs (AMD EPYC, Intel Xeon).", "RPBE single point on a slab, with a search for lower electronic states, 2 runs (108 to 127 atoms): 34 to 47 s each on 16 vCPUs (AMD EPYC).", "rev-vdW-DF2 force constants of an adsorbate by finite differences in the DFT code, 4 runs (127 atoms): 559 to 1,523 s each on 16 vCPUs (AMD EPYC, Intel Xeon)."]}